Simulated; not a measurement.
{"title": "The resistivity that dilute Cl adds to MoSi2", "method": "Plane-wave PAW DFT in our DFT code, at 570 eV with a Fermi–Dirac smearing of 0.1 eV. In a small cell of 81 sites, r²SCAN relaxed each defect from one or more shaken starts with no symmetry, and the lowest end was searched for lower electronic and magnetic states in each functional but LAK, which is run without spin, and only where r²SCAN finds no moment. A moment that gains under 0.01 eV is dropped. That form, and up to two within 0.2 eV of it, were then relaxed with their symmetry held in a large cell of 225 sites at the crystal's own lattice, which chose between them. The resistivity is that of a lone defect in the infinite metal, to all orders in the large cell's self-consistent potential (on 3×3×3 k-points), and is averaged over its equivalent sites and orientations. One at.% is one defect for each 100 of the crystal's atoms. Between the sites, a separate search in that small cell began from the host's own relaxed interstitials, with the guest in the place of a neighbouring host atom. Up to five of its lowest new ends were further starts, and were ranked in the large cell too. One is taken if it's lower by about 0.02 eV or more. PBEsol, RPBE and LAK take the same structure, scaled to their own volume of the crystal. It's the cold, dilute limit, with no phonons, clusters or Kondo effect, and with no spin–orbit coupling unless that is named.", "our tests": "In our r²SCAN tests on about ten symmetric defects in six good metals, a denser mesh or a smearing of 0.04 eV changed the resistivity by at most 2%, and a cell of half the size by at most 4% (or 5% for one very weak scatterer). On 28 impurities' places, about twice as many fresh starts of the same kinds found nothing lower by more than about 0.01 eV, but other kinds of start often did. The functionals' spread is no bound on the error. Every guest between the sites also had a separate search, which began with it in a host atom's place. That found a lower form for about one in twelve, all in compounds, and their records give that form or tell of it. About half of all the guests between the sites also had a wider search in VASP, which led to a form lower than ours for about 4% of them, so some of the rest probably have one too. Where H, B, C, N, O, F, P, S, Cl or Ar stands for a host atom, it was also searched from farther off that site. That found a lower form or pair at about one site in five, as their records say. Other guests had that search only in a few roomy hosts. About 600 of the searched sites also had a wider search in VASP, which led to a still lower form or pair at about 4% of them, so some of the rest probably have one too.", "lab check": "This method passed its lab check on elemental metals. The main method differed from the measured residual resistivities of 67 solutes and vacancies, in 12 elemental metals, by 30% on average, where our limit for passing is 35%. The 6 vacancies were off by a factor of 1.6 on average (5 too high), and the 12 solutes in cobalt by a factor of 1.6 on average (11 too low). The worst was a magnetic solute, too low by a factor of 4.9 in r²SCAN, but within a quarter in three other functionals. The main method differed from 6 less certain values, among them Ru's only two, by a factor of 2.3 on average. We found no measurement for Rh, Ir or a compound.", "host": {"formula": "MoSi2", "structure": "C11b", "space group": "I4/mmm (139)", "a, b and c in r²SCAN, Å": [3.202, 3.202, 7.819]}, "defects": [{"defect": "Cl between the sites", "the added resistivity in the dilute limit, in µΩ·cm per at.%, as a mean over directions": {"r²SCAN": 71.0, "PBEsol": 64.0, "RPBE": 65.6, "LAK": 79.6}, "the methods' range, as % of their mean": 22, "that resistivity along each axis, in r²SCAN": {"a": 66.6, "c": 79.8}, "that resistivity from the small cell, in r²SCAN": {"relaxed": 70.9}, "the relaxed defect, in r²SCAN": {"nearest atoms' distances from it, Å (and those of their sites in the perfect crystal)": ["2 Mo at 2.18 (1.83)", "2 Si at 2.21 (1.65)", "2 Si at 2.58 (2.36)", "2 Si at 2.72 (2.70)"], "largest move of a host atom, Å": 0.56, "swelling of the crystal at a fixed number of sites, Å³, from the stress": 26.1, "Bader charge, e": -1.18, "host atoms' median Bader charges, e": {"Mo": 0.15, "Si": -0.07}}, "search": {"starts": 5, "of which ended in this form": 3, "next lowest ends, in r²SCAN": [{"eV higher, in the large cell": 0.06, "nearest atoms": {"Mo": 5, "Si": 5}, "shortest distance, Å": 2.43}, {"eV higher, in the small cell": 0.38, "nearest atoms": {"Si": 2, "Mo": 2}, "shortest distance, Å": 2.12}]}, "doubts": ["Some of these results are doubtful; see the notes after them."], "notes_on_the_results": {"doubts": ["Defects add very much in this crystal, as they do in semimetals. The value is only the slope at vanishing concentration, with the pure, cold crystal's Fermi level. A whole at.% would shift and blur the bands, and may add far less, as it may at room temperature.", "Its r²SCAN energy of formation is about 0.3 eV lower than in the small cell, and so may not have converged.", "In r²SCAN, PBEsol, RPBE and LAK the program warns that the defect's disturbance fills the supercell."]}}, {"defect": "Cl bound to a vacancy on the Mo site", "the added resistivity in the dilute limit, in µΩ·cm per at.%, as a mean over directions": {"r²SCAN": 121.0, "PBEsol": 124.0, "RPBE": 123.0, "LAK": 117.0}, "the methods' range, as % of their mean": 6, "that resistivity along each axis, in r²SCAN": {"a": 164.0, "c": 36.1}, "that resistivity from the small cell, in r²SCAN": {"relaxed": 103.0, "with the host's atoms left on their sites": 76.0}, "the relaxed defect, in r²SCAN": {"nearest atoms' distances from it, Å (and those of their sites in the perfect crystal)": ["1 Si at 2.08 (1.72)", "4 Si at 2.47 (2.30)"], "largest move of a host atom, Å": 0.36, "distance from the site's middle, Å": 0.9, "swelling of the crystal at a fixed number of sites, Å³, from the stress": 9.8, "Bader charge, e": -1.05, "host atoms' median Bader charges, e": {"Mo": 0.15, "Si": -0.08}}, "search": {"starts": 2, "of which ended in this form": 1, "next lowest ends, in r²SCAN": [{"eV higher, in the small cell": 0.85, "nearest atoms": {"Si": 5, "Mo": 1}, "shortest distance, Å": 2.23}]}, "doubts": ["Some of these results are doubtful; see the notes after them."], "notes_on_the_results": {"doubts": ["Defects add very much in this crystal, as they do in semimetals. The value is only the slope at vanishing concentration, with the pure, cold crystal's Fermi level. A whole at.% would shift and blur the bands, and may add far less, as it may at room temperature."]}}, {"defect": "Cl on the Si site", "the added resistivity in the dilute limit, in µΩ·cm per at.%, as a mean over directions": {"r²SCAN": 165.0, "PBEsol": 133.0, "RPBE": 154.0, "LAK": 209.0}, "the methods' range, as % of their mean": 46, "that resistivity along each axis, in r²SCAN": {"a": 82.4, "c": 329.0}, "that resistivity from the small cell, in r²SCAN": {"relaxed": 170.0, "with the host's atoms left on their sites": 131.0}, "the relaxed defect, in r²SCAN": {"nearest atoms' distances from it, Å (and those of their sites in the perfect crystal)": ["1 Mo at 2.46 (2.47)", "4 Si at 2.67 (2.55)", "4 Mo at 2.72 (2.68)", "1 Si at 2.79 (2.73)"], "largest move of a host atom, Å": 0.12, "distance from the site's middle, Å": 0.15, "swelling of the crystal at a fixed number of sites, Å³, from the stress": 5.2, "Bader charge, e": -0.68, "host atoms' median Bader charges, e": {"Mo": 0.15, "Si": -0.08}}, "search": {"starts": 2, "of which ended in this form": 2}, "doubts": ["Some of these results are doubtful; see the notes after them."], "notes_on_the_results": {"doubts": ["Defects add very much in this crystal, as they do in semimetals. The value is only the slope at vanishing concentration, with the pure, cold crystal's Fermi level. A whole at.% would shift and blur the bands, and may add far less, as it may at room temperature."]}}], "where it sits": {"about": "Each place's energy over the lowest one's, in eV, with any host atom that it replaces returned to the crystal. Vibrations are left out, and this doesn't say how much dissolves. The energies depend on the host's chemical potentials, and are given at the two outer bounds, where one of its own point defects costs nothing. A compound that forms a second phase first can stop an eV or more short of either. A functional is left out if those defects lack it, or if in it they would form by themselves. A place that is lowest at both bounds is lowest at any composition, and otherwise these don't settle it.", "at the bound that is rich in Mo": {"between the sites": {"r²SCAN": 6.15, "PBEsol": 5.99, "RPBE": 5.72}, "bound to a vacancy on the Mo site": {"r²SCAN": 6.27, "PBEsol": 6.26, "RPBE": 5.85}, "on the Si site": {"r²SCAN": 0.0, "PBEsol": 0.0, "RPBE": 0.0}}, "at the bound that is rich in Si": {"between the sites": {"r²SCAN": 5.78, "PBEsol": 5.48, "RPBE": 5.23}, "bound to a vacancy on the Mo site": {"r²SCAN": 0.0, "PBEsol": 0.0, "RPBE": 0.0}, "on the Si site": {"r²SCAN": 2.58, "PBEsol": 2.36, "RPBE": 2.19}}, "halfway between those": {"between the sites": {"r²SCAN": 4.67, "PBEsol": 4.55, "RPBE": 4.38}, "bound to a vacancy on the Mo site": {"r²SCAN": 1.85, "PBEsol": 1.95, "RPBE": 1.83}, "on the Si site": {"r²SCAN": 0.0, "PBEsol": 0.0, "RPBE": 0.0}}}, "series": ["The resistivity of Cl between the sites in conductors for wiring (those whose own defects typically add over 60 µΩ·cm per at.%)", "The resistivity of foreign atoms between the sites of MoSi2", "The resistivity of Cl in place of an atom in conductors for wiring (those whose own defects typically add over 60 µΩ·cm per at.%)", "The resistivity of foreign atoms on the Mo site of MoSi2", "The resistivity of foreign atoms on the Si site of MoSi2"], "structures, in r²SCAN": {"crystal": {"primitive vectors, Å": [[0.0, -3.2017, 0.0], [-3.2017, 0.0, 0.0], [1.6009, -1.6009, -3.9094]], "atoms, Å": ["Mo 0 0 0", "Si -1.6009 -1.6009 -1.288", "Si 0 -3.2017 -2.6215"], "supercell, in primitive vectors": [[0, 5, 0], [-5, 0, 0], [-4, 4, 3]]}, "Cl between the sites": {"place in the crystal, Å": [0.0, -1.601, -0.886], "nearest atoms, from there": ["Cl 0 0 0", "Mo 0 -1.916 1.045", "Mo 0 1.916 1.045", "Si -2.118 0 -0.62", "Si 2.118 0 -0.62", "Si 0 1.781 -1.862", "Si 0 -1.781 -1.862", "Si 1.575 0 2.224", "Si -1.575 0 2.224", "Mo 1.615 0 -3.032", "Mo -1.615 0 -3.032", "Si -1.612 -3.251 -0.407", "Si 1.612 -3.251 -0.407", "Si -1.612 3.251 -0.407", "Si 1.612 3.251 -0.407", "Mo -3.192 -1.62 0.884", "Mo 3.192 -1.62 0.884", "Mo -3.192 1.62 0.884", "Mo 3.192 1.62 0.884", "Si 0 1.632 3.539", "Si 0 -1.632 3.539", "Si -3.242 1.729 -1.793", "Si 3.242 1.729 -1.793", "Si -3.242 -1.729 -1.793", "Si 3.242 -1.729 -1.793"]}, "Cl bound to a vacancy on the Mo site": {"place in the crystal, Å": [0.0, 0.0, 0.0], "nearest atoms, from there": ["Cl 0 0 0.902", "Si -1.57 1.57 -1.256", "Si 1.57 1.57 -1.256", "Si -1.57 -1.57 -1.256", "Si 1.57 -1.57 -1.256", "Si 0 0 -2.591", "Si 1.726 1.726 1.271", "Si -1.726 1.726 1.271", "Si 1.726 -1.726 1.271", "Si -1.726 -1.726 1.271", "Si 0 0 2.98", "Mo 0 -3.244 -0.011", "Mo 0 3.244 -0.011", "Mo -3.244 0 -0.011", "Mo 3.244 0 -0.011", "Si 0 3.186 2.594", "Si -3.186 0 2.594", "Si 3.186 0 2.594", "Si 0 -3.186 2.594", "Si 0 3.21 -2.616", "Si -3.21 0 -2.616", "Si 3.21 0 -2.616", "Si 0 -3.21 -2.616", "Mo 1.6 1.6 -3.899", "Mo -1.6 1.6 -3.899", "Mo 1.6 -1.6 -3.899", "Mo -1.6 -1.6 -3.899"]}, "Cl on the Si site": {"place in the crystal, Å": [-1.601, -1.601, -1.288], "nearest atoms, from there": ["Cl 0 0 -0.153", "Mo 0 0 -2.61", "Si 0 0 2.633", "Mo 1.626 -1.626 1.302", "Mo -1.626 -1.626 1.302", "Mo 1.626 1.626 1.302", "Mo -1.626 1.626 1.302", "Si 1.682 1.682 -1.362", "Si -1.682 1.682 -1.362", "Si 1.682 -1.682 -1.362", "Si -1.682 -1.682 -1.362", "Si 0 -3.204 0.005", "Si 0 3.204 0.005", "Si -3.204 0 0.005", "Si 3.204 0 0.005", "Si 0 3.205 2.585", "Si 3.205 0 2.585", "Si -3.205 0 2.585", "Si 0 -3.205 2.585", "Mo 0 3.203 -2.621", "Mo -3.203 0 -2.621", "Mo 3.203 0 -2.621", "Mo 0 -3.203 -2.621"]}}, "run_times": ["r²SCAN relaxation of the perfect crystal in our DFT code (3 atoms): 12 s on 8 vCPUs (AMD EPYC).", "r²SCAN relaxations from several starts, without symmetry, in our DFT code, 4 runs (81 to 82 atoms): 718 to 1,034 s each on 16 vCPUs (AMD EPYC).", "r²SCAN relaxation in our DFT code, 4 runs (225 to 226 atoms): 274 to 525 s each on 16 vCPUs (AMD EPYC).", "r²SCAN search for lower electronic states in our DFT code, 3 runs (81 to 82 atoms): 399 to 652 s each on 16 vCPUs (AMD EPYC).", "PBEsol stresses of the perfect crystal, for its volume, in our DFT code (3 atoms): 15 s on 8 vCPUs (AMD EPYC).", "PBEsol search for lower electronic states in our DFT code, 3 runs (81 to 82 atoms): 210 to 260 s each on 16 vCPUs (AMD EPYC).", "RPBE stresses of the perfect crystal, for its volume, in our DFT code (3 atoms): 17 s on 8 vCPUs (AMD EPYC).", "RPBE search for lower electronic states in our DFT code, 3 runs (81 to 82 atoms): 164 to 231 s each on 16 vCPUs (AMD EPYC).", "r²SCAN residual resistivity in our DFT code, 8 runs (81 to 226 atoms): 90 to 618 s each on 16 vCPUs (AMD EPYC).", "PBEsol residual resistivity in our DFT code, 3 runs (225 to 226 atoms): 274 to 432 s each on 16 vCPUs (AMD EPYC).", "RPBE residual resistivity in our DFT code, 3 runs (225 to 226 atoms): 278 to 363 s each on 16 vCPUs (AMD EPYC).", "LAK stresses of the perfect crystal, for its volume, in our DFT code (3 atoms): 19 s on 8 vCPUs (AMD EPYC).", "LAK residual resistivity in our DFT code, 3 runs (225 to 226 atoms): 359 to 495 s each on 16 vCPUs (AMD EPYC).", "r²SCAN single point on the perfect supercell in our DFT code, 2 runs (81 to 225 atoms): 13 to 27 s each on 16 vCPUs (AMD EPYC).", "PBEsol single point on the perfect supercell in our DFT code (225 atoms): 24 s on 16 vCPUs (AMD EPYC).", "RPBE single point on the perfect supercell in our DFT code (225 atoms): 25 s on 16 vCPUs (AMD EPYC).", "r²SCAN stresses of the perfect crystal, for its volume, in our DFT code (3 atoms): 15 s on 8 vCPUs (AMD EPYC)."]}